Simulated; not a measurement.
{"formula": "ZnBeTe2", "space_group": "Pmn2_1", "property": "point defect", "of": {"defect": "Li on Zn's site"}, "method": {"name": "DD-RSH-CAM supercell at one k-point, with the atoms held where r²SCAN+rVV10 left them after a search in PBEsol, and corrected for its size", "program": "VASP 6.6.1, with our DFT code for the band gap and the permittivities, and pydefect 0.10.1 for the correction", "known_error": "Four deep acceptors' levels were 0.4 to 1.2 eV deeper than measured."}, "notes": ["Charges from +1 to −1 were calculated, in a supercell of 48 atoms whose images lie 9.9 Å apart. There, at one mean-value k-point, away from Γ, VASP relaxed eight defect structures with PBEsol, and then, with r²SCAN+rVV10, the best at each charge that the defect held. A relaxation stops, often at its first step in the second functional, once it is predicted to gain under 4 meV more in the first or 8 meV in the second, and that gain is counted. One that runs out of steps may have up to 50 meV left. The size correction (after Kumagai and Oba) uses a static permittivity of 9.0 to 9.3 by axis.", "Only the nearest neighbours are listed, so longer bonds may be left out.", "A shallow level's depth isn't the hybrid's own, since the model takes its mass and permittivity from the study in r²SCAN.", "The remaining notes are on the crystal's structure and ground state.", "The gap in r²SCAN+rVV10 is typically 20 to 30% too narrow, by our tests.", "With spin–orbit coupling a gap in r²SCAN+rVV10 is usually too narrow, so it needn't be nearer the real one than the gap without."], "caution": "Some of these results are doubtful; see the notes after them.", "values": {"host_band_gap_eV": 2.87, "stable_charges": [0, -1], "transition_levels": [{"charges": "0/-1", "above_valence_band_eV": 0.06, "below_conduction_band_eV": 2.81, "kind": "shallow acceptor"}]}, "structure": {"cell": {"a": 4.121, "b": 7.19, "c": 6.796}, "sites": [["Zn", "2a", 0, 0.0901, 0], ["Be", "2a", 0, 0.4222, 0.4972], ["Te", "2a", 0, 0.1013, 0.3837], ["Te", "2a", 0, 0.4316, 0.8623]], "relaxed_in": "r²SCAN+rVV10", "starting_structure": "a calculated one from the Alexandria database"}, "ground_state": {"method": "r²SCAN+rVV10", "program": "our DFT code", "energy_above_hull_meV_per_atom": 24, "magnetic_order": "none"}, "notes_on_the_results": {"notes": ["VASP then ran DD-RSH-CAM on two of the defect's structures and on the perfect cell, with the atoms held. Those are the states that were stable in r²SCAN or might become so, and the hybrid hasn't tested any other charge. The valence-band top is the perfect cell's highest level, moved by r²SCAN's step from its k-point to the true top, and the gap of 2.9 eV is DD-RSH-CAM's by our DFT code. These values leave out spin–orbit coupling, which narrows the ground state's gap by 0.25 eV. DD-RSH-CAM's share of exact exchange falls from 100% at short range to 14% at long range, which is the inverse of the crystal's electronic permittivity, and is half way between at 0.4 Å.", "As the Fermi level rises through the gap, the defect's charge goes from 0 to −1. (0/−1) is shallow: no deeper state of its hole was found, and a hydrogen-like model with a calculated band mass of 0.4 free-electron masses binds it by roughly 0.064 eV. No positive state was found to be stable in the gap.", "Counting from the valence-band top, the study from r²SCAN+rVV10's energies, in HSE06's gap of 2.6 eV, has (0/−1) shallow, about 0.064 eV from the valence-band top by a hydrogen-like model.", "At a charge of −1, it has 4 Te at 2.62 Å, where Zn had 4 Te at 2.60 to 2.63 Å.", "In DD-RSH-CAM some of the charge is in a band at a charge of 0, so that state is left out.", "These further numbers aren't settled. A state at a charge of 0 isn't counted, since some of the charge is in a band. If it is counted, then by DD-RSH-CAM's own states, at 0 and −1, (0/−1) lies 0.10 eV above the valence-band top. The energy of so spread a hole depends on the cell. At its one k-point, the perfect crystal's highest filled level lies 0.41 eV below the valence-band top, and the hole gains up to 0.24 eV by exchange with itself."]}, "run_times": {"this_property": ["Our DFT code, r²SCAN DFPT permittivity and Born charges with their ground state (8 atoms, 72 k-points, further k-points of its own for the field's response): 33 s on 16 vCPUs (AMD EPYC).", "Our DFT code, RPA@r²SCAN dielectric matrix at one q-point with its ground state (8 atoms, 2 k-points, 840 empty bands, 150 eV screening cutoff): 15 s on 16 vCPUs (AMD EPYC).", "Our DFT code, DD-RSH-CAM single point (8 atoms, 54 k-points): 39 s on 16 vCPUs (AMD EPYC).", "Our DFT code, DD-RSH-CAM's screened stand-in single point with band energies (8 atoms, 54 k-points, bands at 3 k-points): 54 s on 16 vCPUs (AMD EPYC).", "Our DFT code, r²SCAN single point, 2 runs (8 atoms): 4 s (54 k-points) and 10 s (180 k-points) on 4 vCPUs (AMD EPYC).", "Our DFT code, r²SCAN single point with band energies, 4 runs (8 atoms, 54 k-points): from 6 s (bands at 7 k-points) to 14 s (bands at 78 k-points) on 4 vCPUs (AMD EPYC), summing to 34 s.", "Our DFT code, HSE06 single point with band energies (8 atoms, 54 k-points, bands at 3 k-points): 48 s on 16 vCPUs (AMD EPYC).", "Our DFT code, r²SCAN single point with band energies (8 atoms, 108 k-points, bands at 4 k-points): 16 s on 4 vCPUs (AMD EPYC).", "Our DFT code, r²SCAN DFPT Γ-point phonons, permittivity and Born charges with their ground state (8 atoms, 72 k-points, further k-points of its own for the field's response): 38 s on 16 vCPUs (AMD EPYC).", "pydefect, finite-size charge corrections, 8 runs: 2 to 3 s each on 4 vCPUs (AMD EPYC), summing to 19 s.", "Its runs, timed or not, include those on the perfect crystal, and the semilocal search for the defect's structures."]}}